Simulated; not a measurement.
{"formula": "Tl3InSb2Se6", "space_group": "C2/m", "property": "Bader charges", "method": {"name": "r²SCAN+rVV10, with Bader's analysis of the density", "program": "our DFT code", "known_error": "In our tests on over 100 crystals, our DFT code's and VASP's mean charges of an element differed by 0.01 e in the median, and by about 0.3 e at most, in perchlorates, where our DFT code's match a calculation with all the electrons."}, "notes": ["A Bader charge is not an oxidation state: in a salt it's usually smaller, and in an alloy it also counts how the atoms share the space.", "Our own script averages the atoms' charges, and gives any maximum of the density on a bond between two like atoms of a non-metal or metalloid to those atoms.", "The values leave out spin–orbit coupling.", "The remaining notes are on the crystal's structure and ground state.", "Without spin–orbit coupling, a narrow gap in r²SCAN+rVV10 of a compound of Sb, Te, Hg or Tl can be too wide as well as too narrow.", "With spin–orbit coupling a gap in r²SCAN+rVV10 is usually too narrow, so it needn't be nearer the real one than the gap without."], "values": {"mean_charges_e": {"Tl": 0.53, "In": 1.23, "Sb": 1.03, "Se": -0.82}, "mean_basin_volumes_Å3": {"Tl": 29.9, "In": 17.2, "Sb": 22.4, "Se": 30.2}}, "structure": {"cell": {"a": 7.121, "b": 12.317, "c": 7.951, "beta": 107.41}, "sites": [["Tl", "2a", 0, 0, 0], ["Tl", "4g", 0, 0.3306, 0], ["In", "2d", 0, 0.5, 0.5], ["Sb", "4h", 0, 0.1667, 0.5], ["Se", "4i", 0.2485, 0, 0.7117], ["Se", "8j", 0.23, 0.3389, 0.7073]], "relaxed_in": "r²SCAN+rVV10", "starting_structure": "a calculated one from the Alexandria database"}, "ground_state": {"method": "r²SCAN+rVV10", "program": "our DFT code", "energy_above_hull_meV_per_atom": 13, "magnetic_order": "none"}, "run_times": {"this_property": ["Our DFT code, r²SCAN+rVV10 single point with Bader charges (12 atoms, 108 k-points): 10 s on 16 vCPUs (Intel Xeon)."]}}